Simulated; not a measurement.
{"formula": "AuInGa", "space_group": "P4/nmm", "property": "orbital make-up of the electronic states", "method": {"name": "r²SCAN, with Löwdin's projections of the states", "program": "our DFT code", "known_error": "In our tests on 61 crystals, our DFT code and VASP agreed within 0.05 eV on a centre and 1 point on a share nine times in ten, but another choice of orbitals often changes a share by 10 to 60% of itself, and typically moves a centre by 0.1 eV, or by 0.3 for an early metal's d and 0.7 for a metal's p."}, "notes": ["Our DFT code projects the states on free atoms' orbitals, made orthogonal by Löwdin's method, and our own script averages over energy, so counts and shares are approximate.", "A shell's centre is the mean energy of the middle 80% of its filled states, over all its element's atoms, and its marks are the means around their 10% and 90% points. Its count includes its share of the bonds, so a formally empty shell has one too.", "Energies are from the Fermi level, and states are counted down to −12 eV, or −17 for In 5s, In 5p, Ga 4s and Ga 4p. A shell may have gaps between its marks, so its centre is a mean and needn't be a level. Weight in a distant band can pull a mark far out, and the centre too.", "Densities of states are of both spins, and are converged to about 5%, except beside narrow peaks and in dips. Those at the Fermi level are averaged over about 0.1 eV, so beside a steep edge they take in its tail.", "The rest of the states lies in shells that aren't named, such as most elements' outer s, or in no orbital, as between the atoms. Most metals' empty p shells aren't projected on, so their neighbours' counts and shares take in part of that weight.", "These states are calculated without spin–orbit coupling, which would split Au 5d and In 5p."], "values": {"filled_shells": {"Au 5d": {"electrons_per_atom": 9.5, "centre_eV": -5.52, "lower_mark_eV": -6.7, "upper_mark_eV": -4.3}, "In 5s": {"electrons_per_atom": 1.2, "centre_eV": -5.73, "lower_mark_eV": -9.1, "upper_mark_eV": -1.4}, "In 5p": {"electrons_per_atom": 2.0, "centre_eV": -3.79, "lower_mark_eV": -8.2, "upper_mark_eV": -0.6}, "Ga 4s": {"electrons_per_atom": 1.3, "centre_eV": -6.12, "lower_mark_eV": -9.4, "upper_mark_eV": -1.2}, "Ga 4p": {"electrons_per_atom": 2.0, "centre_eV": -3.77, "lower_mark_eV": -8.0, "upper_mark_eV": -0.7}}, "states_at_the_fermi_level_per_eV_per_atom": 0.3, "mean_states_per_eV_per_atom_in_ranges_from_the_fermi_level": {"−1.5 to 0 eV": 0.35, "−0.3 to 0 eV": 0.31, "0 to 0.3 eV": 0.3, "0 to 1.5 eV": 0.3}, "shares_at_the_fermi_level_percent": {"In 5p": 33, "Ga 4p": 32, "Ga 4s": 10, "In 5s": 8, "Au 5d": 8, "the rest": 9}, "states_at_the_fermi_level_per_eV_per_atom_of_its_element": {"Au 5d": 0.071, "In 5s": 0.072, "In 5p": 0.3, "Ga 4s": 0.088, "Ga 4p": 0.29}}, "structure": {"origin_choice": 2, "cell": {"a": 4.495, "c": 6.321}, "sites": [["Au", "2c", 0.25, 0.25, 0.2761], ["In", "2a", 0.75, 0.25, 0], ["Ga", "2b", 0.75, 0.25, 0.5]], "relaxed_in": "r²SCAN", "starting_structure": "a calculated one from the Open Quantum Materials Database"}, "ground_state": {"method": "r²SCAN", "program": "our DFT code", "energy_above_hull_meV_per_atom": 16, "magnetic_order": "none"}, "notes_on_the_results": {"notes": ["Within 1.5 eV of the Fermi level the density of states, per eV and atom and averaged over about 0.1 eV, is highest (0.39) at the lower end of that range. Within 1.5 eV of the Fermi level it is lowest (0.26) at +0.95 eV."]}, "run_times": {"this_property": ["Our DFT code, r²SCAN single point with density of states (6 atoms, 384 k-points, 2,475-point k-mesh for the density of states): 35 s on 4 vCPUs (AMD EPYC)."]}}